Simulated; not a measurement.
{"material": "amorphous SiO₂/largely crystalline HfO₂ with an oxide layer of 75% Tb and 25% Mg", "family": "dipole layers between amorphous silica and largely crystalline hafnia", "design": {"dopant": "Tb", "codopant": "Mg", "share": 25}, "added_cations_1e14_per_cm2": {"Mg": 1.81, "Tb": 5.44}, "method": "Learned potentials made this structure. NEP89 quenched the two films, and PET-MAD relaxed them, and then, with every mass set to 25 u, melted the middle of the stack at 5000 K, held it at 3200 K for 4.5 ps, cooled it to 1400 K in 9 ps and then to 100 K, and relaxed it. r²SCAN in our DFT code at 500 eV (PAW, Γ point, dipole correction) then relaxed it for up to 12 steps, towards 0.12 eV/Å. Atoms tagged 0 stayed where the potentials put them, and those tagged 2 moved as one body. The undoped stacks' and crystalline oxides' values were calculated beforehand in our DFT code, with the same PAW files. A threshold shift is the vacuum step of a blank, which is the same stack with a layer of HfO₂, less this stack's. The learned potential is poor for open 4f shells, so it melted Y in place of Tb, and only the DFT relaxation tells the two apart. There Tb is trivalent, with its 4f electrons held in the core, so their levels are left out of the gap.", "check_against_measurements": "This method missed its check: for six elements, differences between mean shifts were 0.32 V off, where 0.25 was allowed and predicting no change gives 0.44. That supports a large change's direction, and not its size. The other quantities are unchecked. No measured shift was compared for Tb.", "limits": "There is no silicon channel, gate metal or fixed charge, and the layer was put at the interface by hand. The potentials have no explicit long-range electrostatics. PET-MAD's energies favour large dipoles more than r²SCAN's do, so it probably exaggerates differences between layers. The slab's free faces can set its gap. The melt's height is fixed by an assumed volume for each oxide, which the added thickness mostly repeats.", "note": "This is one small glass. Its step scatters from glass to glass by 0.6 to 1.2 V, depending on the layer, so only the mean of many is a prediction. A state's shares are as our DFT code divides it among the atoms, and another division would give other shares.", "caution": "Some of these results are doubtful; see the notes after them.", "zero_of_the_shifts": "The blank only adds HfO₂ to HfO₂, which should shift nothing, yet its vacuum step lies 0.26 ± 0.05 V from that of the stack with no layer, for an unknown cause. So the zero of these shifts is unsure by about that much, and those from the blank were mostly more negative than the measured ones.", "threshold_shift_of_all_cells_V": {"mean": -0.389, "standard_error": 0.071, "cells": 128, "mean_from_the_stack_with_no_layer": -0.124}, "r2SCAN": {"vacuum_step_hafnia_less_silica_eV": -0.144, "slab_gap_eV": 4.038, "highest_filled_state_shares": {"Si": 0.0, "O": 0.94, "Hf": 0.04, "Tb": 0.01, "Mg": 0.0}, "lowest_empty_state_shares": {"Si": 0.18, "O": 0.67, "Hf": 0.01, "Tb": 0.12, "Mg": 0.01}, "threshold_shift_V": -1.768, "largest_force_left_eV_per_angstrom": 0.069, "dopants": {"Mg": {"effective_coordination_number": 3.76, "oxygen_bond_angstrom": 1.956, "share_of_its_oxygens_on_Si": 0.62, "share_of_its_oxygens_on_Hf": 0.62}, "Tb": {"effective_coordination_number": 4.89, "oxygen_bond_angstrom": 2.255, "share_of_its_oxygens_on_Si": 0.5, "share_of_its_oxygens_on_Hf": 0.54}}, "Si_O_Si_bridges": 39, "oxygens_on_one_Si": 19, "O_O_bonds": 0}, "structure_from_the_learned_potentials": {"cell_angstrom": [10.5, 10.5, 29.0], "elements": "Si Si O O O O Si Si O Si Si Si O O Si O O O O O Si Si Si O Si Si O O Si Si O Si O O O O O Si Si O O O O O O O O O O O Si O Si O O O Si O O O Si O O O O O O O O Si Si O O O O O O O O Hf Hf O Hf Hf O O Hf O O Hf Hf O O O Hf O O O O O O O Hf O O Hf Hf Hf Hf O O Hf Hf O O O Hf Hf O O O O O O Hf O O Hf Hf O O O O Hf O O Hf O O O Hf O Hf O O O Tb Tb O Mg O O O Mg O Tb Tb Tb Tb O O O O", "tags": "0101000101110111110101010110000011101111000110111011010110100001100110101222221122222221122112121212111111122221122122211121221212122111112211111111111111111111111", "positions_angstrom": [[0.085, 1.847, 6.347], [1.012, 8.205, 9.427], [5.733, 1.923, 9.01], [4.59, 2.111, 16.544], [9.48, 2.924, 5.716], [9.494, 8.159, 6.287], [8.336, 3.964, 6.343], [0.49, 10.224, 14.879], [6.788, 7.422, 6.057], [3.394, 4.846, 14.151], [7.002, 1.004, 9.526], [5.209, 9.018, 14.924], [6.843, 3.628, 5.768], [3.086, 6.337, 14.7], [5.998, 8.847, 10.333], [6.81, 2.4, 15.401], [8.063, 6.779, 15.562], [9.487, 3.683, 15.572], [8.656, 5.58, 6.238], [0.413, 9.548, 13.333], [0.212, 9.227, 6.638], [9.82, 4.632, 11.269], [4.4, 2.756, 8.614], [0.545, 2.604, 19.684], [8.275, 7.118, 6.719], [8.544, 7.101, 9.895], [1.354, 9.055, 10.767], [4.267, 8.167, 5.276], [3.259, 9.254, 6.026], [3.869, 7.798, 8.394], [1.657, 8.867, 5.915], [5.261, 3.991, 6.029], [7.347, 1.363, 11.117], [0.922, 4.82, 11.113], [9.458, 9.964, 15.494], [4.216, 2.88, 5.404], [5.079, 9.697, 11.404], [4.098, 0.056, 12.428], [6.488, 6.361, 15.59], [3.777, 3.244, 10.024], [1.594, 2.156, 5.798], [10.28, 0.24, 6.151], [2.362, 7.375, 8.822], [7.308, 7.885, 10.693], [2.441, 0.343, 12.098], [8.092, 7.309, 8.339], [8.391, 1.36, 8.849], [4.89, 7.908, 9.632], [8.563, 1.681, 13.418], [3.715, 9.208, 7.596], [8.61, 0.731, 12.123], [10.144, 7.464, 9.902], [5.203, 6.975, 5.955], [8.186, 9.735, 12.455], [8.313, 3.641, 7.923], [10.203, 0.67, 11.491], [0.944, 10.14, 11.905], [0.012, 2.103, 7.949], [8.685, 5.651, 10.624], [4.516, 6.73, 7.395], [3.172, 1.799, 6.075], [5.078, 5.465, 5.329], [3.427, 1.845, 7.686], [3.949, 4.55, 12.629], [9.578, 3.284, 10.3], [3.462, 0.288, 5.518], [4.916, 3.97, 7.641], [4.244, 9.672, 13.781], [6.608, 9.965, 9.318], [9.313, 2.744, 8.817], [5.643, 3.397, 16.063], [0.502, 9.185, 8.257], [1.013, 1.221, 14.923], [4.4, 4.291, 21.912], [1.923, 2.536, 23.669], [4.732, 6.041, 23.723], [9.982, 2.534, 23.724], [1.923, 6.038, 23.67], [8.571, 4.429, 18.077], [2.01, 7.457, 16.051], [3.289, 9.538, 22.196], [7.172, 9.539, 23.668], [5.877, 7.787, 23.298], [0.626, 4.283, 23.299], [4.4, 0.789, 21.912], [1.872, 7.788, 21.711], [0.625, 7.784, 23.298], [0.436, 8.088, 17.728], [8.183, 0.745, 17.805], [0.628, 0.784, 23.299], [8.54, 9.537, 22.196], [1.586, 9.244, 15.533], [5.304, 8.199, 19.001], [9.652, 0.785, 21.911], [4.478, 2.413, 18.583], [7.122, 7.784, 21.711], [2.935, 9.484, 19.899], [1.923, 9.536, 23.669], [8.105, 9.59, 20.0], [7.174, 6.04, 23.671], [0.474, 6.315, 15.66], [2.933, 0.899, 18.015], [7.235, 4.26, 19.518], [8.405, 2.514, 19.998], [5.927, 5.837, 19.695], [1.541, 7.701, 19.552], [1.752, 4.212, 19.424], [3.288, 6.04, 22.197], [5.875, 0.787, 23.299], [4.731, 9.537, 23.723], [7.17, 2.536, 23.668], [4.094, 9.579, 18.19], [9.602, 9.576, 18.304], [9.983, 6.035, 23.721], [1.872, 4.287, 21.713], [2.917, 7.549, 17.912], [8.539, 2.534, 22.197], [8.539, 6.035, 22.196], [4.729, 2.54, 23.724], [5.457, 0.454, 18.662], [3.048, 2.455, 20.078], [0.356, 9.478, 19.886], [9.65, 4.283, 21.912], [0.311, 0.643, 17.917], [3.289, 2.539, 22.196], [7.122, 0.786, 21.712], [3.526, 4.32, 18.326], [5.874, 4.288, 23.3], [8.066, 3.505, 14.142], [7.119, 4.289, 21.713], [8.346, 6.054, 20.11], [1.872, 0.789, 21.711], [9.65, 7.786, 21.909], [7.131, 7.631, 19.631], [8.278, 7.959, 18.023], [3.024, 6.166, 20.088], [7.165, 0.955, 19.617], [1.243, 3.592, 17.41], [4.401, 7.789, 21.91], [9.982, 9.535, 23.723], [1.539, 0.825, 19.565], [0.622, 5.898, 19.172], [4.424, 6.14, 18.494], [5.555, 6.478, 16.875], [6.624, 9.808, 15.104], [5.923, 2.617, 19.93], [9.556, 6.233, 17.399], [2.304, 3.374, 11.76], [6.996, 4.136, 12.619], [0.264, 4.717, 14.555], [9.632, 4.445, 12.886], [6.542, 4.758, 15.248], [5.87, 7.517, 14.5], [7.665, 0.719, 15.876], [1.993, 3.927, 14.072], [2.429, 2.417, 16.034], [8.233, 8.584, 14.235], [5.607, 3.165, 11.587], [9.764, 2.649, 17.743], [5.959, 3.772, 17.669], [4.299, 9.002, 16.243], [4.212, 4.016, 15.291], [4.532, 1.596, 12.523]]}, "structure_after_r2SCAN": {"cell_angstrom": [10.5, 10.5, 29.0], "elements": "Si Si O O O O Si Si O Si Si Si O O Si O O O O O Si Si Si O Si Si O O Si Si O Si O O O O O Si Si O O O O O O O O O O O Si O Si O O O Si O O O Si O O O O O O O O Si Si O O O O O O O O Hf Hf O Hf Hf O O Hf O O Hf Hf O O O Hf O O O O O O O Hf O O Hf Hf Hf Hf O O Hf Hf O O O Hf Hf O O O O O O Hf O O Hf Hf O O O O Hf O O Hf O O O Hf O Hf O O O Tb Tb O Mg O O O Mg O Tb Tb Tb Tb O O O O", "tags": "0101000101110111110101010110000011101111000110111011010110100001100110101222221122222221122112121212111111122221122122211121221212122111112211111111111111111111111", "positions_angstrom": [[0.085, 1.847, 6.347], [1.039, 8.222, 9.425], [5.733, 1.923, 9.01], [4.81, 2.092, 16.27], [9.48, 2.924, 5.716], [9.494, 8.159, 6.287], [8.336, 3.964, 6.343], [0.689, 10.289, 14.73], [6.788, 7.422, 6.057], [3.58, 4.898, 13.974], [7.024, 0.99, 9.482], [5.45, 8.97, 14.685], [6.843, 3.628, 5.768], [3.309, 6.387, 14.511], [6.04, 8.866, 10.26], [7.022, 2.391, 15.2], [8.296, 6.703, 15.231], [9.676, 3.768, 15.397], [8.656, 5.58, 6.238], [0.524, 9.579, 13.201], [0.212, 9.227, 6.638], [9.921, 4.648, 11.146], [4.4, 2.756, 8.614], [0.805, 2.555, 19.414], [8.275, 7.118, 6.719], [8.57, 7.13, 9.885], [1.49, 9.091, 10.703], [4.267, 8.167, 5.276], [3.259, 9.254, 6.026], [3.869, 7.798, 8.394], [1.657, 8.867, 5.915], [5.261, 3.991, 6.029], [7.427, 1.351, 11.052], [1.003, 4.816, 10.871], [9.692, 9.947, 15.381], [4.216, 2.88, 5.404], [5.156, 9.833, 11.242], [4.217, 0.13, 12.336], [6.716, 6.338, 15.298], [3.774, 3.254, 9.992], [1.594, 2.156, 5.798], [10.28, 0.24, 6.151], [2.362, 7.375, 8.822], [7.305, 7.869, 10.662], [2.562, 0.414, 12.001], [8.092, 7.309, 8.339], [8.392, 1.361, 8.775], [4.899, 7.921, 9.618], [8.748, 1.632, 13.315], [3.715, 9.208, 7.596], [8.75, 0.735, 11.986], [10.15, 7.559, 9.949], [5.203, 6.975, 5.955], [8.382, 9.707, 12.21], [8.313, 3.641, 7.923], [10.356, 0.739, 11.351], [1.071, 10.206, 11.797], [0.012, 2.103, 7.949], [8.768, 5.662, 10.544], [4.516, 6.73, 7.395], [3.172, 1.799, 6.075], [5.078, 5.465, 5.329], [3.427, 1.845, 7.686], [4.083, 4.593, 12.444], [9.576, 3.263, 10.29], [3.462, 0.288, 5.518], [4.916, 3.97, 7.641], [4.434, 9.666, 13.612], [6.673, 9.945, 9.212], [9.313, 2.744, 8.817], [5.834, 3.391, 15.821], [0.502, 9.185, 8.257], [1.141, 1.309, 14.672], [4.662, 4.24, 21.615], [2.186, 2.485, 23.372], [4.994, 5.99, 23.426], [10.244, 2.482, 23.427], [2.186, 5.987, 23.373], [8.745, 4.392, 17.81], [2.204, 7.546, 15.823], [3.552, 9.486, 21.899], [7.434, 9.488, 23.371], [6.14, 7.736, 23.001], [0.888, 4.232, 23.002], [4.662, 0.738, 21.616], [2.134, 7.737, 21.414], [0.887, 7.733, 23.001], [0.719, 8.058, 17.431], [8.426, 0.703, 17.536], [0.89, 0.733, 23.002], [8.802, 9.486, 21.899], [1.867, 9.372, 15.326], [5.562, 8.158, 18.731], [9.914, 0.734, 21.614], [4.72, 2.361, 18.316], [7.385, 7.733, 21.414], [3.19, 9.439, 19.621], [2.186, 9.485, 23.372], [8.367, 9.534, 19.699], [7.436, 5.988, 23.374], [0.668, 6.439, 15.327], [3.183, 0.863, 17.741], [7.443, 4.225, 19.253], [8.658, 2.462, 19.69], [6.151, 5.806, 19.426], [1.796, 7.654, 19.279], [1.989, 4.188, 19.157], [3.551, 5.989, 21.9], [6.137, 0.736, 23.002], [4.994, 9.486, 23.426], [7.432, 2.485, 23.371], [4.362, 9.53, 17.938], [9.854, 9.536, 17.996], [10.245, 5.984, 23.424], [2.134, 4.236, 21.416], [3.174, 7.5, 17.644], [8.801, 2.483, 21.9], [8.802, 5.984, 21.899], [4.992, 2.489, 23.428], [5.716, 0.415, 18.365], [3.301, 2.411, 19.792], [0.605, 9.43, 19.589], [9.912, 4.232, 21.616], [0.574, 0.606, 17.629], [3.552, 2.488, 21.899], [7.384, 0.735, 21.415], [3.728, 4.26, 18.022], [6.137, 4.237, 23.003], [8.275, 3.513, 13.976], [7.382, 4.237, 21.416], [8.587, 6.012, 19.81], [2.134, 0.738, 21.414], [9.913, 7.735, 21.612], [7.392, 7.588, 19.334], [8.544, 7.908, 17.713], [3.276, 6.105, 19.791], [7.414, 0.899, 19.336], [1.407, 3.645, 17.157], [4.663, 7.738, 21.613], [10.244, 9.483, 23.426], [1.792, 0.772, 19.282], [0.854, 5.875, 18.914], [4.673, 6.067, 18.193], [5.853, 6.484, 16.623], [6.871, 9.752, 14.853], [6.174, 2.559, 19.648], [9.803, 6.155, 17.116], [2.338, 3.365, 11.692], [7.242, 4.106, 12.416], [0.453, 4.775, 14.386], [9.84, 4.466, 12.758], [6.714, 4.731, 14.978], [6.075, 7.479, 14.218], [7.854, 0.696, 15.64], [2.172, 3.985, 13.921], [2.625, 2.444, 15.828], [8.563, 8.566, 14.022], [5.697, 3.23, 11.481], [9.958, 2.604, 17.544], [6.14, 3.796, 17.416], [4.552, 8.935, 16.007], [4.399, 4.031, 15.078], [4.642, 1.663, 12.495]]}, "notes_on_the_results": {"known_limit": "Where our DFT code holds a lanthanide's 4f shell in the core, it uses pslibrary's PAW files with an added f projector. That projector was set by agreement with VASP, so a repeat in VASP isn't wholly independent. "}, "run_times": ["melt and quench of 2 cells with the learned potential PET-MAD, 64 runs (163 atoms): 2,876 to 5,284 s each on 4 vCPUs (AMD EPYC, Intel Xeon).", "r²SCAN relaxation in our DFT code, 128 runs (163 atoms): 132 to 1,214 s each on 16 vCPUs (AMD EPYC, Intel Xeon).", "HSE06 single point in our DFT code, 4 runs (163 atoms): 536 to 1,090 s each on 16 vCPUs (AMD EPYC, Intel Xeon)."]}